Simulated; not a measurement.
{"material": "amorphous SiO₂/largely crystalline HfO₂ with an oxide layer of 50% Cs and 50% Te", "family": "dipole layers between amorphous silica and largely crystalline hafnia", "design": {"dopant": "Te", "codopant": "Cs", "share": 50}, "added_cations_1e14_per_cm2": {"Cs": 3.63, "Te": 3.63}, "method": "Learned potentials made this structure. NEP89 quenched the two films, and PET-MAD relaxed them, and then, with every mass set to 25 u, melted the middle of the stack at 5000 K, held it at 3200 K for 4.5 ps, cooled it to 1400 K in 9 ps and then to 100 K, and relaxed it. r²SCAN at 500 eV (PAW, Γ point, dipole correction) then relaxed it for up to 12 steps, towards 0.12 eV/Å. Atoms tagged 0 stayed where the potentials put them, and those tagged 2 moved as one body. The undoped stacks' and crystalline oxides' values were calculated beforehand in the DFT code, with the same PAW files. A threshold shift is the vacuum step of a blank, which is the same stack with a layer of HfO₂, less this stack's.", "check_against_measurements": "This method missed its check: for six elements, differences between mean shifts were 0.32 V off, where 0.25 was allowed and predicting no change gives 0.44. That supports a large change's direction, and not its size. The other quantities are unchecked. No measured shift was compared for Cs. No measured shift was compared for Te.", "limits": "There is no silicon channel, gate metal or fixed charge, and the layer was put at the interface by hand. The potentials have no explicit long-range electrostatics. PET-MAD's energies favour large dipoles more than r²SCAN's do, so it probably exaggerates differences between layers. The slab's free faces can set its gap. The melt's height is fixed by an assumed volume for each oxide, which the added thickness mostly repeats.", "note": "This is one small glass. Its step scatters from glass to glass by 0.6 to 1.2 V, depending on the layer, so only the mean of many is a prediction. A state's shares are as the DFT code divides it among the atoms, and another division would give other shares.", "zero_of_the_shifts": "The blank only adds HfO₂ to HfO₂, which should shift nothing, yet its vacuum step lies 0.26 ± 0.05 V from that of the stack with no layer, for an unknown cause. So the zero of these shifts is unsure by about that much, and those from the blank were mostly more negative than the measured ones.", "threshold_shift_of_all_cells_V": {"mean": -1.445, "standard_error": 0.093, "cells": 127, "mean_from_the_stack_with_no_layer": -1.183}, "r2SCAN": {"vacuum_step_hafnia_less_silica_eV": 0.03, "slab_gap_eV": 3.272, "highest_filled_state_shares": {"O": 0.91, "Si": 0.0, "Hf": 0.05, "Te": 0.04, "Cs": 0.0}, "lowest_empty_state_shares": {"O": 0.41, "Si": 0.0, "Hf": 0.06, "Te": 0.47, "Cs": 0.06}, "threshold_shift_V": -1.425, "largest_force_left_eV_per_angstrom": 0.117, "dopants": {"Cs": {"effective_coordination_number": 5.3, "oxygen_bond_angstrom": 3.177, "share_of_its_oxygens_on_Si": 0.53, "share_of_its_oxygens_on_Hf": 0.35}, "Te": {"effective_coordination_number": 3.21, "oxygen_bond_angstrom": 1.903, "share_of_its_oxygens_on_Si": 0.0, "share_of_its_oxygens_on_Hf": 0.85}}, "Si_O_Si_bridges": 47, "oxygens_on_one_Si": 2, "O_O_bonds": 0}, "structure_from_the_learned_potentials": {"cell_angstrom": [10.5, 10.5, 30.0], "elements": "O O Si O Si O O O O O Si Si O O O O O O O Si O O Si O O O O O Si O O O O Si O Si O Si O O Si O O O Si O O O Si O Si Si Si Si Si O O O O O O O O O Si Si Si Si O Si O Si O O O Hf O O O O O O O Hf Hf O O O O O Hf Hf O O O O O O Hf Hf O O Hf O Hf O O Hf Hf O Hf Hf O O Hf O Hf O O Hf O O O O O O Hf O Hf O O Hf O O O Hf O Hf Hf O O Hf Hf O Te Te O O O Cs Cs O Cs Te Cs O O O O O O Te", "tags": "111011001000011111000100110010101011101010011011010000000011000001111111212212121112222111212211112111111221122112221222212122221122111211222112111111111111111111", "positions_angstrom": [[3.44, 9.803, 13.808], [10.145, 4.293, 9.094], [1.119, 0.637, 8.975], [2.556, 7.418, 8.518], [2.237, 1.82, 11.477], [7.995, 2.128, 17.661], [2.048, 0.667, 7.691], [3.734, 3.728, 5.757], [1.306, 9.641, 9.61], [0.396, 8.59, 7.473], [4.088, 7.032, 8.168], [5.14, 9.681, 6.638], [4.251, 5.845, 7.08], [2.221, 7.91, 19.23], [4.815, 6.773, 9.562], [9.015, 2.036, 13.306], [10.229, 7.756, 12.182], [1.604, 1.761, 10.008], [7.866, 5.01, 7.368], [4.957, 4.532, 6.442], [5.914, 10.472, 7.84], [7.998, 0.121, 9.341], [1.022, 4.642, 8.331], [4.654, 8.32, 7.378], [8.985, 2.522, 10.456], [3.604, 8.508, 11.354], [7.579, 8.41, 7.669], [7.849, 2.363, 8.108], [10.028, 1.007, 12.735], [9.134, 9.117, 5.596], [1.438, 2.51, 20.062], [1.551, 3.405, 7.419], [7.401, 4.35, 9.718], [1.189, 8.236, 8.821], [7.93, 8.821, 12.398], [10.472, 6.503, 11.196], [6.526, 8.785, 10.011], [7.139, 3.821, 8.188], [2.754, 3.368, 11.65], [9.204, 5.132, 5.225], [2.445, 4.861, 11.082], [6.347, 9.361, 5.563], [3.873, 10.435, 5.965], [2.179, 4.88, 9.467], [6.523, 8.766, 11.625], [7.524, 7.031, 5.482], [5.822, 7.303, 11.956], [9.762, 10.492, 11.394], [2.306, 0.413, 6.107], [3.443, 0.763, 11.583], [7.704, 5.474, 5.82], [7.001, 9.549, 8.663], [0.225, 5.644, 5.613], [2.143, 3.384, 5.877], [7.676, 8.526, 6.044], [5.615, 3.677, 7.659], [6.231, 4.824, 5.413], [2.024, 1.841, 5.374], [3.719, 5.742, 11.566], [10.157, 1.084, 8.485], [0.423, 7.21, 5.157], [0.58, 5.734, 7.207], [1.295, 9.807, 5.442], [1.266, 4.502, 5.048], [0.193, 8.676, 5.882], [4.428, 7.126, 11.107], [8.966, 4.156, 10.187], [8.764, 1.513, 9.153], [9.214, 5.42, 11.198], [9.516, 9.186, 12.374], [5.599, 9.938, 12.235], [3.927, 9.865, 12.339], [9.147, 6.795, 23.117], [5.923, 2.891, 18.917], [7.397, 9.548, 24.89], [5.65, 8.259, 24.511], [3.936, 5.451, 21.326], [2.152, 4.275, 22.927], [1.078, 1.554, 12.577], [3.901, 1.865, 24.949], [3.621, 6.684, 17.429], [0.364, 9.698, 16.848], [3.878, 0.049, 21.29], [9.153, 3.016, 24.515], [0.399, 0.431, 23.416], [5.655, 4.267, 22.93], [0.403, 1.865, 24.944], [7.495, 5.43, 21.08], [0.413, 5.189, 21.356], [2.227, 5.312, 19.374], [9.148, 8.26, 24.509], [9.072, 4.131, 20.805], [3.894, 9.549, 24.885], [7.398, 7.108, 24.937], [5.488, 5.454, 19.308], [0.41, 8.076, 21.019], [0.381, 7.247, 17.662], [7.226, 8.103, 20.896], [7.399, 5.676, 23.411], [7.495, 1.438, 19.655], [7.4, 0.124, 21.258], [5.453, 7.98, 19.119], [5.626, 4.076, 20.774], [0.332, 0.178, 21.113], [2.391, 3.999, 20.884], [3.896, 7.11, 24.937], [3.899, 4.305, 24.883], [2.204, 9.277, 20.837], [0.482, 6.459, 19.604], [0.395, 9.55, 24.881], [3.897, 5.678, 23.411], [9.375, 8.599, 17.717], [5.803, 0.173, 19.124], [7.403, 1.863, 24.952], [3.9, 0.431, 23.423], [0.401, 4.306, 24.878], [5.525, 9.302, 20.784], [5.653, 9.518, 22.932], [2.15, 6.798, 23.113], [5.653, 3.013, 24.517], [2.152, 1.545, 23.129], [4.034, 2.934, 20.796], [5.649, 6.792, 23.12], [9.724, 4.966, 19.187], [2.146, 9.521, 22.927], [9.151, 4.27, 22.927], [2.152, 3.017, 24.513], [5.652, 1.542, 23.136], [3.884, 6.67, 19.573], [8.917, 10.106, 19.115], [9.15, 1.546, 23.131], [7.401, 0.428, 23.424], [1.94, 10.363, 19.127], [2.185, 7.586, 15.533], [9.359, 2.174, 20.15], [2.148, 8.262, 24.506], [5.176, 1.591, 16.652], [7.107, 6.778, 19.089], [0.398, 5.68, 23.405], [7.404, 4.304, 24.885], [9.143, 9.521, 22.93], [9.021, 9.037, 20.897], [1.99, 8.646, 17.302], [0.4, 7.11, 24.933], [2.672, 5.807, 16.02], [6.703, 3.47, 17.242], [0.312, 7.176, 9.75], [10.008, 10.046, 13.679], [1.175, 5.584, 11.768], [2.062, 1.28, 15.272], [5.378, 8.049, 15.306], [7.266, 2.886, 21.017], [7.543, 0.486, 15.146], [0.392, 1.144, 19.354], [6.063, 4.07, 12.876], [7.485, 5.083, 17.791], [7.629, 7.853, 17.331], [3.702, 9.844, 17.207], [3.884, 8.066, 21.092], [9.099, 7.507, 19.443], [4.065, 5.392, 14.898], [4.282, 0.917, 18.146]]}, "structure_after_r2SCAN": {"cell_angstrom": [10.5, 10.5, 30.0], "elements": "O O Si O Si O O O O O Si Si O O O O O O O Si O O Si O O O O O Si O O O O Si O Si O Si O O Si O O O Si O O O Si O Si Si Si Si Si O O O O O O O O O Si Si Si Si O Si O Si O O O Hf O O O O O O O Hf Hf O O O O O Hf Hf O O O O O O Hf Hf O O Hf O Hf O O Hf Hf O Hf Hf O O Hf O Hf O O Hf O O O O O O Hf O Hf O O Hf O O O Hf O Hf Hf O O Hf Hf O Te Te O O O Cs Cs O Cs Te Cs O O O O O O Te", "tags": "111011001000011111000100110010101011101010011011010000000011000001111111212212121112222111212211112111111221122112221222212122221122111211222112111111111111111111", "positions_angstrom": [[3.522, 9.364, 13.867], [10.139, 4.273, 9.077], [1.133, 0.635, 8.999], [2.556, 7.418, 8.518], [2.137, 1.748, 11.631], [7.806, 1.09, 18.317], [2.048, 0.667, 7.691], [3.734, 3.728, 5.757], [1.299, 9.632, 9.613], [0.396, 8.59, 7.473], [4.088, 7.032, 8.168], [5.14, 9.681, 6.638], [4.251, 5.845, 7.08], [1.938, 6.789, 19.887], [4.815, 6.725, 9.549], [8.805, 1.863, 13.442], [10.221, 7.742, 12.172], [1.612, 1.676, 10.111], [7.866, 5.01, 7.368], [4.957, 4.532, 6.442], [5.914, 10.472, 7.84], [8.014, 0.115, 9.324], [1.022, 4.642, 8.331], [4.654, 8.32, 7.378], [8.976, 2.524, 10.472], [3.572, 8.406, 11.318], [7.579, 8.41, 7.669], [7.849, 2.363, 8.108], [9.912, 0.957, 12.843], [9.134, 9.117, 5.596], [1.158, 1.36, 20.772], [1.551, 3.405, 7.419], [7.402, 4.351, 9.71], [1.189, 8.236, 8.821], [7.894, 8.776, 12.394], [10.485, 6.493, 11.189], [6.522, 8.781, 10.0], [7.139, 3.821, 8.188], [2.673, 3.303, 11.722], [9.204, 5.132, 5.225], [2.436, 4.792, 11.111], [6.347, 9.361, 5.563], [3.873, 10.435, 5.965], [2.171, 4.834, 9.486], [6.488, 8.728, 11.617], [7.524, 7.031, 5.482], [5.816, 7.256, 11.935], [9.71, 10.486, 11.457], [2.306, 0.413, 6.107], [3.28, 0.634, 11.846], [7.704, 5.474, 5.82], [7.001, 9.549, 8.663], [0.225, 5.644, 5.613], [2.143, 3.384, 5.877], [7.676, 8.526, 6.044], [5.615, 3.677, 7.659], [6.231, 4.824, 5.413], [2.024, 1.841, 5.374], [3.751, 5.634, 11.559], [10.176, 1.11, 8.512], [0.423, 7.21, 5.157], [0.58, 5.734, 7.207], [1.295, 9.807, 5.442], [1.266, 4.502, 5.048], [0.193, 8.676, 5.882], [4.428, 7.036, 11.104], [8.962, 4.155, 10.181], [8.766, 1.519, 9.165], [9.236, 5.41, 11.184], [9.473, 9.148, 12.382], [5.535, 9.897, 12.186], [3.891, 9.687, 12.399], [8.866, 5.646, 23.755], [5.655, 1.803, 19.495], [7.116, 8.398, 25.529], [5.369, 7.11, 25.149], [3.658, 4.332, 21.949], [1.871, 3.126, 23.565], [0.939, 1.568, 12.715], [3.62, 0.716, 25.588], [3.314, 5.7, 18.004], [0.029, 8.631, 17.441], [3.581, -1.081, 21.913], [8.873, 1.867, 25.153], [0.118, -0.718, 24.054], [5.374, 3.118, 23.568], [0.122, 0.716, 25.582], [7.219, 4.3, 21.71], [0.138, 4.071, 21.982], [1.958, 4.188, 19.982], [8.867, 7.11, 25.147], [8.8, 3.014, 21.441], [3.614, 8.4, 25.523], [7.118, 5.958, 25.576], [5.211, 4.36, 19.917], [0.121, 6.936, 21.653], [0.129, 6.177, 18.272], [6.941, 6.981, 21.505], [7.118, 4.527, 24.049], [7.222, 0.315, 20.298], [7.121, -1.004, 21.883], [5.149, 6.902, 19.741], [5.347, 2.974, 21.401], [0.048, -0.962, 21.73], [2.117, 2.888, 21.513], [3.615, 5.96, 25.575], [3.618, 3.155, 25.521], [1.926, 8.147, 21.481], [0.203, 5.33, 20.212], [0.114, 8.401, 25.52], [3.617, 4.529, 24.049], [9.075, 7.503, 18.336], [5.498, -0.9, 19.759], [7.122, 0.714, 25.59], [3.619, -0.718, 24.061], [0.12, 3.157, 25.516], [5.233, 8.191, 21.415], [5.372, 8.368, 23.57], [1.869, 5.648, 23.751], [5.373, 1.864, 25.156], [1.871, 0.396, 23.767], [3.764, 1.832, 21.377], [5.368, 5.642, 23.759], [9.484, 3.804, 19.813], [1.866, 8.372, 23.565], [8.87, 3.121, 23.566], [1.871, 1.868, 25.151], [5.371, 0.393, 23.774], [3.6, 5.561, 20.19], [8.661, 9.001, 19.753], [8.869, 0.396, 23.769], [7.12, -0.721, 24.062], [1.618, 9.212, 19.732], [2.015, 6.815, 16.102], [9.085, 1.041, 20.826], [1.867, 7.112, 25.144], [5.063, 0.381, 17.209], [6.807, 5.71, 19.715], [0.117, 4.531, 24.043], [7.123, 3.154, 25.524], [8.862, 8.371, 23.568], [8.749, 7.9, 21.532], [1.682, 7.644, 18.014], [0.119, 5.961, 25.571], [2.532, 5.018, 16.425], [6.515, 2.413, 17.897], [0.316, 7.165, 9.738], [9.966, 9.952, 13.726], [1.195, 5.591, 11.766], [1.768, 0.067, 15.594], [5.116, 7.54, 15.811], [6.968, 1.757, 21.632], [7.632, -0.057, 15.492], [0.106, 0.043, 20.0], [5.981, 3.657, 13.231], [7.265, 4.004, 18.468], [7.326, 6.791, 17.943], [3.395, 8.834, 17.801], [3.607, 6.933, 21.73], [8.817, 6.383, 20.047], [3.996, 4.783, 15.354], [4.072, -0.119, 18.686]]}, "run_times": ["melt and quench of 2 cells with the learned potential PET-MAD, 64 runs (162 atoms): 2,031 to 5,428 s each on 4 vCPUs (AMD EPYC, Intel Xeon).", "r²SCAN relaxation, 127 runs (162 atoms): 138 to 1,164 s each on 16 vCPUs (AMD EPYC, Intel Xeon).", "HSE06 single point, 4 runs (162 atoms): 661 to 1,314 s each on 16 vCPUs (AMD EPYC, Intel Xeon)."]}